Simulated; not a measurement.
{"formula": "YCrTeO6", "space_group": "P-31c", "property": "orbital make-up of the electronic states", "method": {"name": "r²SCAN+U (U = 1 eV on Cr), with Löwdin's projections of the states", "program": "our DFT code", "known_error": "In our tests on eleven compounds of Cr to Ni, VASP's U, which acts on other orbitals than our DFT code's, gave the d states 1 to 9 points more of the valence edge, in one made the lowest empty state another band's, and moved the d states' centre up by up to 0.4 eV and the anion's p down by up to 0.6 in the five where those were compared, while another choice of orbitals often changes a share by 10 to 60% of itself."}, "notes": ["Our DFT code projects the states on free atoms' orbitals, made orthogonal by Löwdin's method, and our own script averages over energy, so counts and shares are approximate.", "A shell's centre is the mean energy of the middle 80% of its filled states, over all its element's atoms, and its marks are the means around their 10% and 90% points. Its count includes its share of the bonds, so a formally empty shell has one too.", "What a shell has below the lowest energy that is counted, as in the 2s bands of N, O and F, is left out, so its count can be short.", "Energies are from the valence-band top, and states are counted down to −12 eV, or −17 for Te 5s. A shell may have gaps between its marks, so its centre is a mean and needn't be a level. Weight in a distant band can pull a mark far out, and the centre too.", "The U lowers the filled states of the shell that it acts on and raises the empty ones, so these figures depend on its size.", "The shares of the highest filled and the lowest empty state are means over any states that are degenerate with them. Those within 0.3 eV can differ, since a flatter band nearby can outweigh that state.", "The rest of the states lies in shells that aren't named, such as most elements' outer s, or in no orbital, as between the atoms. Most metals' empty p shells aren't projected on, so their neighbours' counts and shares take in part of that weight.", "The d shell of Y is wide enough to take in part of the neighbours' states, so its weight in the filled states can be too high.", "These states are calculated without spin–orbit coupling, which would split Te 5p.", "The remaining notes are on the crystal's structure and ground state.", "In our tests on oxides, the gap in r²SCAN with a U missed measured ones by 0.5 eV on average, and was about as often too wide as too narrow.", "r²SCAN+U can choose the wrong magnetic order, or give one to a crystal that really has none."], "caution": "The crystal's structure or ground state is in some doubt; see the notes after the results.", "structure": {"cell": {"a": 5.121, "c": 9.728}, "sites": [["Y", "2b", 0, 0, 0], ["Cr", "2c", "1/3", "2/3", 0.25], ["Te", "2d", "2/3", "1/3", 0.25], ["O", "12i", 0.009, 0.3655, 0.6403]], "relaxed_in": "r²SCAN+U (U = 1 eV on Cr)", "starting_structure": "a calculated one from the Materials Project"}, "values": {"filled_shells": {"Y 4d": {"electrons_per_atom": 1.0, "centre_eV": -3.82, "lower_mark_eV": -6.5, "upper_mark_eV": -1.7}, "Cr 3d": {"electrons_per_atom": 4.1, "centre_eV": -1.95, "lower_mark_eV": -5.1, "upper_mark_eV": -0.2}, "Te 5s": {"electrons_per_atom": 0.7, "centre_eV": -9.95, "lower_mark_eV": -10.1, "upper_mark_eV": -7.7}, "Te 5p": {"electrons_per_atom": 1.2, "centre_eV": -6.15, "lower_mark_eV": -6.5, "upper_mark_eV": -4.5}, "O 2p": {"electrons_per_atom": 5.0, "centre_eV": -3.24, "lower_mark_eV": -6.1, "upper_mark_eV": -1.5}}, "shares_within_0.3_eV_of_the_valence_band_top_percent": {"Cr 3d": 58, "O 2p": 37, "Y 4d": 1, "Te 5p": 1, "Te 5s": 1, "the rest": 2}, "shares_within_0.3_eV_of_the_conduction_band_bottom_percent": {"O 2p": 31, "Te 5s": 27, "Cr 3d": 21, "Y 4d": 12, "the rest": 9}, "shares_of_the_highest_filled_state_percent": {"Cr 3d": 53, "O 2p": 44, "Y 4d": 1, "the rest": 2}, "shares_of_the_lowest_empty_state_percent": {"O 2p": 30, "Te 5s": 23, "Cr 3d": 12, "the rest": 35}}, "ground_state": {"method": "r²SCAN+U", "program": "our DFT code", "energy_above_hull_meV_per_atom": 0, "magnetic_order": "antiferromagnetic"}, "notes_on_the_results": {"notes": ["The remaining notes are on the crystal's structure and ground state.", "Learned potentials relaxed some other structures of this formula and put them higher, and DFT didn't calculate them, so one may still be lower."]}, "run_times": {"this_property": ["Our DFT code, r²SCAN+U single point with density of states (36 atoms, 45 k-points, 462-point k-mesh for the density of states, spin-polarised): 4.9 min on 16 vCPUs (AMD EPYC)."]}}